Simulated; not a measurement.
{"formula": "NaCl3", "space_group": "Pnma", "property": "effective masses", "method": {"name": "r²SCAN without spin–orbit coupling or phonons, as the bare bands' conductivity masses, averaged over each edge's carriers at 300 K", "program": "The DFT code and BoltzTraP2 26.3.1"}, "notes": ["A carrier's mass is the harmonic mean over directions.", "The distance to the next band is the least at one k-point, among the states within 0.1 eV of the edge.", "Coordinates of k are in the reciprocal axes of the conventional cell.", "The remaining notes are on the crystal's structure and ground state.", "DFT overbinds the Cl₃⁻ ion. In our test of the free ion, Cl⁻ and Cl₂ bind by 1.07 eV in CCSD(T), but by 1.50 in r²SCAN and 1.29 in HSE06. So a crystal that holds it can seem more stable than it is, by about that difference for each ion. In our tests on three salts of Br₃⁻ and I₃⁻, which are measured from the solid halogens, r²SCAN and HSE06 differed by under 0.1 eV, against 0.6 to 0.7 for those of F₃⁻.", "The gap of a halide in r²SCAN is typically 25 to 35% too narrow, by our tests."], "caution": "Some of these results are doubtful; see the notes after them.", "values": {"electron_mass_mₑ": 3.8, "electron_masses_by_direction_mₑ": {"along a": 2.7, "along c": 3.2, "along b": 10}, "electron_density_of_states_mass_mₑ": 6.8, "effective_density_of_conduction_states_at_300_K_per_cm3": 4.5e+20, "conduction_bottom_at": "zone-boundary point k = (0, 0, 0.5)", "distance_to_the_next_conduction_band_eV": 0.0, "hole_mass_mₑ": 6.1, "hole_masses_by_direction_mₑ": {"along a": 3.8, "along b": 5.6, "along c": 19}, "hole_density_of_states_mass_mₑ": 9.6, "effective_density_of_valence_states_at_300_K_per_cm3": 7.4e+20, "valence_top_at": "zone-boundary point k = (0, 0, 0.5)", "distance_to_the_next_valence_band_eV": 0.0}, "structure": {"cell": {"a": 8.424, "b": 5.596, "c": 8.096}, "sites": [["Na", "4c", 0.1832, 0.25, 0.0594], ["Cl", "4c", 0.1219, 0.25, 0.552], ["Cl", "4c", 0.3592, 0.25, 0.363], ["Cl", "4c", 0.417, 0.25, 0.7919]], "relaxed_in": "r²SCAN", "starting_structure": "a calculated one from the Open Quantum Materials Database"}, "ground_state": {"method": "r²SCAN", "program": "dft", "energy_above_hull_meV_per_atom": 72, "magnetic_order": "none"}, "notes_on_the_results": {"notes": ["Two bands meet at the conduction bottom.", "Two bands meet at the valence top.", "The remaining notes are on the crystal's structure and ground state.", "Another structure of this formula, one from OQMD in space group R-3m, lies 13 meV per atom below the crystal."], "on_the_method": {"known_error": "We have no test on bands as narrow as its electrons' and holes', whose masses depend strongly on the functional, and whose real carriers often hop as small polarons."}}, "run_times": {"this_property": ["r²SCAN single point with band energies, 5 runs (16 atoms, 24 k-points): from 7 s (bands at 36 k-points) to 17 s (bands at 320 k-points) on 16 vCPUs (AMD EPYC), summing to 67 s.", "r²SCAN single point with band energies (16 atoms, 24 k-points, bands at 2 k-points): 8 s on 4 vCPUs (AMD EPYC).", "BoltzTraP2, band interpolation and Boltzmann transport (16 atoms, 12 bands, 460 irreducible k-points): 5 s on 4 vCPUs (AMD EPYC).", "Together these used 19 vCPU-minutes."]}}